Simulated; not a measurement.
{"formula": "HoRhZn", "space_group": "Pnma", "property": "Bader charges", "method": {"name": "r²SCAN, with Bader's analysis of the density", "program": "our DFT code", "known_error": "In our tests on ten compounds of lanthanides with 4f in the core, our DFT code's charge on the lanthanide was 0.03 to 0.08 e higher than VASP's, and no other element's differed by more."}, "notes": ["A Bader charge is not an oxidation state: in a salt it's usually smaller, and in an alloy it also counts how the atoms share the space.", "Our own script averages the atoms' charges, and gives any maximum of the density on a bond between two like atoms of a non-metal or metalloid to those atoms.", "Electrons between the atoms, as in an electride, count as an atom's unless the density has a maximum there.", "The remaining notes are on the crystal's structure and ground state.", "Ho is calculated as trivalent, with its 4f electrons held in the core, so their moment and levels are left out. Its PAW file is pslibrary's, regenerated with an added f projector that was set by agreement with VASP."], "structure": {"cell": {"a": 6.869, "b": 3.984, "c": 8.011}, "sites": [["Ho", "4c", 0.0397, 0.25, 0.1843], ["Rh", "4c", 0.2548, 0.25, 0.8766], ["Zn", "4c", 0.1357, 0.25, 0.5633]], "relaxed_in": "r²SCAN", "starting_structure": "a calculated one from the Materials Project"}, "values": {"mean_charges_e": {"Ho": 1.53, "Rh": -1.46, "Zn": -0.08}, "mean_basin_volumes_Å3": {"Ho": 16.0, "Rh": 23.3, "Zn": 15.5}}, "ground_state": {"method": "r²SCAN", "program": "our DFT code", "energy_above_hull_meV_per_atom": 0, "magnetic_order_without_4f_moments": "none"}, "run_times": {"this_property": ["Our DFT code, r²SCAN single point with Bader charges (12 atoms, 400 k-points): 56 s on 4 vCPUs (AMD EPYC)."]}}